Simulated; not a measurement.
{"formula": "NaCuF3", "space_group": "P2_1/c", "property": "relaxed structure and formation energy", "method": {"name": "r²SCAN+U (U = 3 eV on Cu)", "program": "dft", "known_error": "On oxides, oxysalts and halides of mono- and divalent Cu in our tests, each left out of the fit of its elements' energies, it missed measured formation enthalpies by 0.02 eV per atom on average. Its competing phases and elements may have used one too. Put on one zero, their energies agreed within 0.13 meV per atom in nine of ten, but about one magnetic run in fifty ended in another state."}, "notes": ["The hull is built from a list of measured and predicted phases of these elements, in the same method. Most of those were relaxed by a learned potential and then loosely by DFT, which in a few left the potential's cell as it was.", "The energies of the metals with a U, and of O₂, F₂ and Cl₂, each have a shift that is fitted to measured formation enthalpies.", "A label such as Cu1 counts that element's sites, in the structure's order.", "The formation energy is relative to bcc Na, Cu's fitted energy and F₂'s fitted energy.", "In our tests on five chlorides and bromides, the gap in r²SCAN with a U was up to 1.5 eV too narrow. We have tested no fluoride, whose gap may be several eV too narrow.", "r²SCAN+U can choose the wrong magnetic order, or give one to a crystal that really has none."], "caution": "Some of these results are doubtful; see the notes after them.", "values": {"formation_energy_eV_per_atom": -2.349, "energy_above_hull_meV_per_atom": 0, "band_gap_eV": 2.54, "gap_is_direct": true, "least_direct_gap_eV": 2.54, "density_g_per_cm3": 4.11, "volume_Å3_per_atom": 11.61, "magnetic_order": "antiferromagnetic", "kind_of_order_is_decided_in_this_method": true, "net_moment_μB_per_formula_unit": 0.0, "dimensions_of_bonding": 3, "is_polar": false, "nearest_neighbours_Å": {"Cu–F": 1.87, "Na–F": 2.25}, "neighbours": {"Na": "8 F (7 at 2.25 to 2.64 and 1 at 3.01 Å) [1 more F at 3.20 Å]", "Cu1": "6 F (4 at 1.92 and 2 at 2.29 Å) [CuF₆ octahedron, uneven bonds, angles 86 to 94°]", "Cu2": "6 F (2 at 1.87, 2 at 2.09 and 2 at 2.12 Å) [CuF₆ octahedron, uneven bonds]", "F1": "2 Cu at 1.92 and 2.09 Å (146° apart) and 3 Na (1 at 2.31, 1 at 2.55 and 1 at 2.64 Å)", "F2": "2 Cu at 1.92 and 2.12 Å and 3 Na (1 at 2.27, 1 at 2.43 and 1 at 3.01 Å)", "F3": "2 Cu at 1.87 and 2.29 Å and 2 Na at 2.25 and 2.31 Å"}, "shortest_distances_of_other_pairs_Å": {"Na–Cu": 3.07, "Na–Na": 3.67, "Cu–Cu": 3.83}, "lowest_mixture_of_other_formulas": [{"formula": "Na2CuF4", "space_group": "P2_1/c", "share_of_atoms": 0.7, "formation_energy_eV_per_atom": -2.542, "structure_is_from": "the Materials Project"}, {"formula": "CuF2", "space_group": "P2_1/c", "share_of_atoms": 0.3, "formation_energy_eV_per_atom": -1.878, "structure_is_from": "the Materials Project"}], "energy_above_that_mixture_meV_per_atom": -6}, "structure": {"cell": {"a": 5.32, "b": 5.524, "c": 9.332, "beta": 122.14}, "sites": [["Na", "4e", 0.2173, 0.0631, 0.7396], ["Cu", "2a", 0, 0, 0], ["Cu", "2d", 0.5, 0, 0.5], ["F", "4e", 0.1338, 0.2088, 0.4481], ["F", "4e", 0.2222, 0.6907, 0.4327], ["F", "4e", 0.387, 0.0427, 0.2742]], "relaxed_in": "r²SCAN+U (U = 3 eV on Cu)", "before_relaxation": {"source": "a calculated one from the Materials Project", "space_group": "P2_1/c", "cell": {"a": 5.289, "b": 5.513, "c": 9.313, "beta": 122.39}, "sites": [["Na", "4e", 0.2189, 0.0651, 0.741], ["Cu", "2a", 0, 0, 0], ["Cu", "2d", 0.5, 0, 0.5], ["F", "4e", 0.1326, 0.2085, 0.4471], ["F", "4e", 0.2255, 0.6911, 0.4337], ["F", "4e", 0.3851, 0.0421, 0.2727]]}}, "notes_on_the_results": {"notes": ["DFT reaches this structure both by itself and after a learned potential has taken the relaxation's first steps. No distortion of lower symmetry was looked for, except any that an order of spins or orbitals brings, so the crystal may be unstable against one.", "Another structure of this formula, one from the Materials Project in space group P-1, is level with the crystal, and has nearly the same volume.", "Occupations of the d shells' natural orbitals, out of 1 for each spin, with U = 3 eV on Cu: Cu1, majority 1.00 × 3, 0.99 × 2 and minority 1.00 × 3, 0.99, 0.22; Cu2, majority 1.00 × 3, 0.99 × 2 and minority 1.00 × 4, 0.20.", "The electrons with a U may settle in several states, and this is the lowest that a search found in this cell.", "The band gap is direct, at the zone-boundary point k = (0, 0, 0.5). The valence bands are as high at Γ, to within 0.01 eV. Here k is in the reciprocal axes of the conventional cell."]}, "run_times": {"relaxation_and_ground_state": ["The learned potential PET-MAD, first guess at the structure, which DFT may not use (20 atoms): 11 s on 4 vCPUs (AMD EPYC).", "r²SCAN+U single point, 12 runs (20 atoms): from 11 s (40 k-points, light settings) to 31 s (40 k-points, spin-polarised) on 4 vCPUs (AMD EPYC), summing to 4.4 min.", "r²SCAN+U single point, 20 runs (spin-polarised): from 8 s (20 atoms, 40 k-points, light settings) to 31 s (40 atoms, 24 k-points, light settings) on 16 vCPUs (AMD EPYC), summing to 6.6 min.", "r²SCAN+U search for the lowest filling of the orbitals, 3 runs (20 atoms, 12 k-points, spin-polarised, light settings): 19 s to 3.0 min each on 4 vCPUs (AMD EPYC), summing to 4.3 min.", "r²SCAN+U relaxation, 2 runs (20 atoms, spin-polarised): 10 s (24 k-points, 5 steps) and 28 s (36 k-points, 12 steps) on 16 vCPUs (AMD EPYC).", "r²SCAN+U single point with band energies, 2 runs (20 atoms, 168 k-points, spin-polarised): 28 s (bands at 14 k-points) and 54 s (bands at 152 k-points) on 16 vCPUs (AMD EPYC).", "Together these used 2.9 vCPU-hours."]}}